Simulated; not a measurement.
{"formula": "SrYAgTe2Se", "space_group": "Cmcm", "property": "Seebeck coefficient against doping and temperature", "of": {"carriers": "holes"}, "method": {"name": "Boltzmann equation at a constant relaxation time, on r²SCAN's bands with spin–orbit coupling and without rVV10", "program": "The DFT code and BoltzTraP2 26.3.1", "known_error": "In our only tests with gaps over 1 eV in r²SCAN, on three oxides and TiCoSb, whose gaps reach 2.2 eV, it fell short of all 14 measured coefficients, typically by a third. Our checks add no k-points between the lines that a note describes, so a value can occasionally be off by several times what they show, above all where many bands cross near an edge, as in a supercell."}, "notes": ["Each mass is that of one parabolic band with as many holes and the same conductivity or Seebeck coefficient.", "The values without an axis are for grains of all orientations side by side.", "While one sign of carrier conducts, the coefficient depends on how the relaxation time changes with energy, and not on its length. The second set of values has scattering in proportion to the density of states, which in doped crystals missed measurements by more, nearly always falling short, and sometimes had the wrong sign.", "Doping only moves the Fermi level in the static crystal's bands, which is crude at 10²¹ per cm³. Phonon drag and polarons are left out, and whether the crystal can be so doped or so heated isn't calculated.", "The remaining notes are on the crystal's structure and ground state.", "r²SCAN+rVV10 puts Cu's and Ag's filled d levels too high, so such a compound's gap is typically 0.6 to 1.1 eV too narrow, and can close.", "With spin–orbit coupling a gap in r²SCAN+rVV10 is usually too narrow, so it needn't be nearer the real one than the gap without."], "caution": "Some of these results are doubtful; see the notes after them.", "structure": {"cell": {"a": 4.375, "b": 14.471, "c": 10.811}, "sites": [["Ag", "4c", 0, 0.4767, 0.25], ["Sr", "4c", 0, 0.7384, 0.25], ["Y", "4a", 0, 0, 0], ["Te", "8f", 0, 0.3539, 0.0546], ["Se", "4c", 0, 0.0815, 0.25]], "relaxed_in": "r²SCAN+rVV10", "starting_structure": "a calculated one from the Open Quantum Materials Database"}, "values": {"net_doping_per_cm3": [1e+18, 1e+19, 1e+20, 1e+21], "seebeck_coefficient_microvolt_per_K": {"300 K": [413, 231, 103, 26], "600 K": [543, 348, 176, 55], "900 K": [599, 414, 227, 83]}, "seebeck_coefficient_with_scattering_by_density_of_states_microvolt_per_K": {"300 K": [327, 145, 46, -1], "600 K": [446, 253, 100, 10], "900 K": [506, 322, 147, 23]}, "seebeck_coefficient_by_axis_microvolt_per_K": {"a": {"300 K": [401, 217, 98, 26], "600 K": [534, 340, 174, 55], "900 K": [593, 411, 228, 81]}, "b": {"300 K": [437, 253, 113, 24], "600 K": [560, 364, 184, 52], "900 K": [612, 423, 233, 80]}, "c": {"300 K": [412, 231, 98, 33], "600 K": [531, 336, 159, 64], "900 K": [583, 398, 212, 98]}}, "conductivity_over_relaxation_time_1e18_per_ohm_m_s": {"300 K": [0.057, 0.55, 4.6, 31], "600 K": [0.047, 0.46, 4.3, 30], "900 K": [0.041, 0.41, 3.8, 28]}, "conductivity_over_relaxation_time_by_axis_1e18_per_ohm_m_s": {"a": {"300 K": [0.093, 0.86, 6.4, 45], "600 K": [0.069, 0.68, 6.0, 43], "900 K": [0.06, 0.58, 5.4, 40]}, "b": {"300 K": [0.052, 0.51, 5.2, 37], "600 K": [0.05, 0.5, 4.9, 36], "900 K": [0.047, 0.46, 4.5, 34]}, "c": {"300 K": [0.027, 0.26, 2.2, 9.8], "600 K": [0.022, 0.21, 1.9, 10], "900 K": [0.018, 0.17, 1.6, 10]}}, "undoped_seebeck_coefficient_microvolt_per_K": {"600 K": 23, "900 K": -9}, "undoped_seebeck_coefficient_with_scattering_by_density_of_states_microvolt_per_K": {"600 K": 19, "900 K": -60}, "undoped_seebeck_coefficient_by_axis_microvolt_per_K": {"a": {"600 K": -68, "900 K": -111}, "b": {"600 K": 212, "900 K": 185}, "c": {"600 K": -35, "900 K": -41}}, "undoped_conductivity_over_relaxation_time_1e18_per_ohm_m_s": {"600 K": 0.00012, "900 K": 0.0069}, "undoped_conductivity_over_relaxation_time_by_axis_1e18_per_ohm_m_s": {"a": {"600 K": 0.00018, "900 K": 0.011}, "b": {"600 K": 0.00011, "900 K": 0.0064}, "c": {"600 K": 5.6e-05, "900 K": 0.0031}}, "undoped_carriers_of_each_sign_per_cm3": {"600 K": 1200000000000000.0, "900 K": 8.3e+16}, "fermi_level_below_the_valence_band_top_eV": {"300 K": [-0.05, 0.01, 0.12, 0.38], "600 K": [-0.18, -0.06, 0.09, 0.37], "900 K": [-0.34, -0.16, 0.04, 0.35]}, "conductivity_mass_in_electron_masses": {"300 K": [0.49, 0.52, 0.61, 0.92], "600 K": [0.6, 0.61, 0.66, 0.94], "900 K": [0.69, 0.69, 0.73, 1.0]}, "seebeck_mass_in_electron_masses": {"300 K": [0.54, 0.58, 0.81, 0.87], "600 K": [0.73, 0.75, 0.84, 0.93], "900 K": [0.83, 0.83, 0.87, 0.96]}, "highest_power_factor_over_relaxation_time_1e10_W_per_m_K2_s": {"300 K": 4.9, "600 K": 14, "900 K": 24}, "doping_at_that_power_factor_per_cm3": {"300 K": 1e+20, "600 K": 2e+20, "900 K": 3e+20}, "seebeck_coefficient_at_that_power_factor_microvolt_per_K": {"300 K": 94, "600 K": 133, "900 K": 146}, "with_a_coefficient_of_at_least_100_microvolt_per_K": {"highest_power_factor_over_relaxation_time_1e10_W_per_m_K2_s": {"300 K": 4.9}, "doping_at_that_power_factor_per_cm3": {"300 K": 1e+20}, "seebeck_coefficient_at_that_power_factor_microvolt_per_K": {"300 K": 100}}, "gap_of_these_bands_eV": 1.06}, "ground_state": {"method": "r²SCAN+rVV10", "program": "dft", "energy_above_hull_meV_per_atom": 27, "magnetic_order": "none"}, "notes_on_the_results": {"notes": ["The undoped crystal's own electrons and holes change the coefficient by 10 μV/K or more up to 10¹⁸ per cm³ at 900 K, and the second set's often at heavier doping and lower temperature too. Those values hang on the gap, and on giving electrons and holes the same relaxation time. r²SCAN usually makes a gap too narrow. HSE06 gives these bands a gap of 1.37 eV.", "The bands have a gap of 1.06 eV, against a gap of 1.24 eV without spin–orbit coupling.", "Within 0.3 eV of their top, the valence bands have maxima at Γ (one valley) and at Γ (one valley, 0.08 eV lower).", "The sums count the calculated bands' states within 1.2 eV of the band edges, with BoltzTraP2's limit on the Fermi function's argument (fd._FD_XMAX) set to 60. For the second set, our script finds the mean squared velocity at each energy in bins of 0.005 meV, on up to eight randomly shifted k-meshes.", "BoltzTraP2 interpolated the bands from 293 k-points that symmetry leaves distinct, and misses further points near the edges by about 1 meV. The crystal's lattice planes lie up to 10.8 Å apart, so each k-point near a band edge was put on a line of 12 across the zone, at right angles to those planes. As a check, the sums were repeated with lines of half as many, and with a Fourier series that is smoother from one line to the next, each time with other random shifts. That changes the given tables of Seebeck coefficients and conductivities by 3% or less, with a coefficient's size taken as at least 86 μV/K and at most 500.", "The undoped values hang on the gap, and the coefficient above all on the assumption that electrons and holes have the same relaxation time. At 600 and 900 K they hold only for a perfect crystal, since a real one's defects can outnumber so few carriers. At 300 K so few carriers cross the gap that they aren't given.", "The highest power factor is sought among the dopings of 10¹⁷ to 10²¹ per cm³ that give the coefficient the carriers' own sign, and leave the Fermi level within 0.5 eV of the gap. At 300 K its coefficient is under 100 μV/K in size, so the carriers' own conduction of heat would leave a poor thermoelectric."]}, "run_times": {"this_property": ["r²SCAN single point, 2 runs (12 atoms): 15 s (48 k-points) and 19 s (120 k-points) on 4 vCPUs (AMD EPYC).", "r²SCAN single point with band energies (12 atoms, 48 k-points, bands at 52 k-points): 8 s on 16 vCPUs (AMD EPYC).", "r²SCAN single point with band energies (12 atoms, 48 k-points, bands at 8 k-points): 14 s on 4 vCPUs (AMD EPYC).", "r²SCAN+SOC single point with band energies, 3 runs (12 atoms, 48 k-points): from 46 s (bands at 74 k-points) to 81 s (bands at 55 k-points) on 16 vCPUs, summing to 2.9 min.", "r²SCAN+SOC single point with band energies (12 atoms, 48 k-points, bands at 178 k-points): 3.0 min on 16 vCPUs (Intel Xeon).", "BoltzTraP2, band interpolation and Boltzmann transport, 3 runs (12 atoms, 9 bands): from 12 s (206 irreducible k-points) to 17 s (293 irreducible k-points) on 4 vCPUs, summing to 42 s.", "BoltzTraP2, band interpolation and search for valleys (12 atoms, 9 bands, 121 irreducible k-points): 3 s on 4 vCPUs (AMD EPYC).", "Together these used 1.7 vCPU-hours."]}}